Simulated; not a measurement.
{"formula": "SrRh4Si3", "space_group": "P4/mmm", "property": "optical response and colour of a metal", "method": {"name": "r²SCAN", "program": "dft", "known_error": "In our tests on 21 metals, its reflectance near 633 nm missed the measured one by 4 percentage points in the median, but by 19 to 28 in copper, TiN and AuAl₂, and in an earlier test by 38 in VN."}, "notes": ["The spectrum is that of independent particles, without local fields or spin–orbit coupling. The free electrons' damping isn't calculated, but taken as 0.1 eV. The transitions between bands are smeared by 0.1 eV, and their lifetimes, which would smooth peaks and dips, are left out.", "A reflectance is a flat surface's at normal incidence, and the colour is that of its mirror reflection in daylight. They and ε are means over polarisations. The film is free-standing and has that mean ε, and the sunlight is AM1.5G. The sphere is far smaller than the wavelength, and a value for a range is a mean over photon energy. The dip is the lowest clear local minimum from 390 to 750 nm, and its place is only rough.", "The lowest plasmon is taken as the first energy at which ε₁ rises through zero with an ε₂ under 2, or under 5 if that zero is sharp. The strongest peak of energy loss can lie far higher. Over 8 eV ε₁ often grazes zero, so the plasmon can be many eV wide, and another zero could have counted. Its energy hasn't been tested against measurement."], "values": {"unscreened_plasma_energy_of_free_electrons_eV": 4.25, "polarisation_of_plasmon_and_onset": "none, as they are those of the mean ε", "lowest_plasmon_eV": 17.05, "interband_onset_eV": null, "reflectance_percent": {"450 nm": 48, "550 nm": 52, "633 nm": 54, "650 nm": 53}, "permittivity_at_633_nm": {"ε1": -0.41, "ε2": 20}, "dip_in_reflectance": {"wavelength_nm": 720, "reflectance_percent": 48}, "interband_ε2": {"0.5 eV": 36, "0.75 eV": 31, "1 eV": 32, "1.25 eV": 24, "1.5 eV": 19, "2 eV": 20, "3 eV": 11, "5 eV": 7.6}, "plasmonic_quality_−ε1/ε2_at_633_nm": 0.02, "colour_CIELAB": {"L*": 77, "a*": 2, "b*": 4, "C*": 5}, "sunlight_absorbed_by_an_opaque_piece_percent": 44, "daylight_through_a_10_nm_film_percent": 28, "width_of_hyperbolic_range_eV": 0.0, "absorption_of_a_small_sphere_in_water_um2_per_um3": {"400 to 700 nm": 18, "700 to 1350 nm": 6.7}, "mean_interband_ε2_from_800_to_2500_nm": 28}, "structure": {"cell": {"a": 4.05, "c": 8.101}, "sites": [["Sr", "1a", 0, 0, 0], ["Rh", "4i", 0, 0.5, 0.327], ["Si", "1b", 0, 0, 0.5], ["Si", "2h", 0.5, 0.5, 0.1839]], "relaxed_in": "r²SCAN", "starting_structure": "a calculated one from the Alexandria database"}, "ground_state": {"method": "r²SCAN", "program": "dft", "energy_above_hull_meV_per_atom": 28, "magnetic_order": "none"}, "notes_on_the_results": {"notes": ["The free electrons' plasma energy is 4.25 eV (4.2 across c and 4.3 along c). The mean ε₁ first rises through zero at 1.64 eV, but with an ε₂ of 16 that is too damped to count as a plasmon. The lowest zero that is sharp, or has little loss, is the plasmon at 17.05 eV.", "The mean ε₂ of the transitions between bands is already over 1 at 0.3 eV, the lowest energy that is looked at, so no onset is given. A clear window, in which it stays under 1 just above the plasmon, is looked for only where the plasmon lies under 5 eV.", "At 633 nm, by axis, ε is −2.6 + 23i across c and 3.9 + 16i along c. Depending on the polarisation, it reflects 58% across c and 46% along c, a contrast of 12 points.", "The absorption of a small sphere of it in water has no strong, clear peak between 0.5 and 5 eV, but rises to 63 μm² per μm³ by 5 eV. The sphere's plasmon needs ε₁ near −3.5 and a small ε₂.", "From 3.47 eV to 5.02 eV, ε₁ is negative for one polarisation and positive for another, and that is the widest of several such stretches. But to count as hyperbolic it has to be larger in size than ε₂ in both, and no such range is 0.05 eV wide. Within that stretch it comes nearest at 4.80 eV, where ε is −1.2 + 6.4i across c and 5.0 + 11i along c."]}, "run_times": {"this_property": ["r²SCAN single point with independent-particle optics (8 atoms, 432 k-points, 112 bands, k·p interpolation between the k-points): 78 s on 4 vCPUs (AMD EPYC)."]}}